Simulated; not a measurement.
{"material": "P-6m2 MoP(0001) on Fm-3m CoSi₂(111)", "family": "joints between two conductors", "design": {"substrate": "CoSi2", "film": "MoP", "fit": 1}, "method": "One abrupt interface between two stoichiometric slabs in vacuum, at 0 K, with the film strained to the substrate. Indices are on the axes of each space group's standard setting. Each crystal was relaxed beforehand in r²SCAN+rVV10 in VASP. The learned potential PET-MAD ranked its faces and endings, and with D3 chose the arrangement, and but for magnetic metals and some other magnets set the film's thinning and inner displacements and each slab's far face, which DFT holds as they are. r²SCAN+rVV10 in our DFT code (PAW, 480 eV, dipole correction) relaxed up to 6 Å on each side of the interface, and the same atoms of each slab alone, for up to three pairs of endings. The values are those of the pair with the highest work of separation less the cost of its two cuts, which is the potential's less what the bare slabs gain in DFT.", "check_against_measurements": {"summary": "The works were compared with published values for 30 pairs. The 6 pairs of solid elements, whose values rest on estimated surface energies, were 0.27 J/m² off (root mean square), but the 24 of a metal on a carbide, nitride or boride, mostly measured as liquid drops and then raised by 28% (the median by which the solid metals' calculated surface energies exceed their liquids' measured surface tensions), were 1.3 J/m² too high on average, and their differences hardly beat predicting none (1.15 against 1.26 J/m²). The work functions of 41 faces, nearly all of elements, were 0.31 eV off, and 0.11 eV too low on average. Works between other compounds, and the distance, are unchecked. About a fifth of the library was added after this comparison: most of its magnets, ordered alloys and semimetals, every crystal of over 24 atoms, and those with Pr, Nd or a noble gas.", "properties": {"work of separation": {"bar": "missed, with an error in a change of 1.18 J/m², against a bar of 0.45 and 1.44 for predicting no change", "least_change_taken_as_resolved": "1.45 J/m²"}, "contact potential": {"bar": "missed, with an error in a change of 0.41 eV, against a bar of 0.30 and 0.82 for predicting no change", "least_change_taken_as_resolved": "0.45 eV"}}}, "warnings": ["Nothing tests how far the two crystals would react in time, or whether this interface could be grown. Other faces, endings or oxygen contents can give very different values."], "substrate": {"formula": "CoSi2", "space_group": "Fm-3m", "lattice_lengths_A": [5.308, 5.308, 5.308], "face": "(111)", "cells_in_the_ending": 1, "outer_planes_before_relaxing": "Si, Co at 0.8 Å, Si at 1.5 Å", "on_the_relaxed_bare_face": "each element's outermost atom lies at a depth of 0.0 Å for Si and 0.6 Å for Co", "bare_work_function_eV": 5.23}, "film": {"formula": "MoP", "space_group": "P-6m2", "lattice_lengths_A": [3.229, 3.229, 3.18], "face": "(0001)", "cells_in_the_ending": 1, "outer_planes_before_relaxing": "Mo, P at 1.6 Å", "on_the_relaxed_bare_face": "each element's outermost atom lies at a depth of 0.0 Å for Mo and 1.4 Å for P", "note": "The lattice lengths are the unstrained crystal's, and the bare levels the strained film's.", "bare_work_function_eV": 4.22}, "fit": "4 cells of MoP(0001) on 3 of CoSi₂(111), with [11-20] along [1-21], in 36.6 Å² and 68 atoms; the film is strained by +0.7% and +0.7% in the plane and −0.3% along its normal", "values": {"work_of_separation_J_per_m2": 4.61, "shortest_distance_across_A": 2.37, "contact_potential_eV": -1.01}, "standard_errors": {}, "definitions": {"work_of_separation_J_per_m2": "The energy to part the interface into two relaxed slabs, with the film still strained.", "shortest_distance_across_A": "The shortest distance between an atom of the substrate and one of the film.", "contact_potential_eV": "The film's work function less the substrate's, on the bare faces that join."}, "search": ["the learned potential PET-MAD, with D3's dispersion, relaxed 32 placings of 2 pairs of endings, and has a work of separation of 4.87 J/m² for this one", "CoSi₂ ends, before relaxing and in one cell of its face, in Si, Co at 0.8 Å, Si at 1.5 Å", "MoP ends, before relaxing and in one cell of its face, in Mo, P at 1.6 Å"], "other_endings": [], "bonding": "shortest distance across 2.37 Å (Mo–Si, the film's atom first); contacts within 1.17 times their covalent radii and 0.7 Å of both atoms' shortest: Mo–Si 16.4 per nm² at 2.37–2.69 Å, Mo–Co 19.1 per nm² at 2.84–2.97 Å", "structure": {"cell_A": [[0.0, 6.501, 0.0], [-5.63, -3.25, 0.0], [0.0, 0.0, 38.4]], "symbols": "Si Co Si Si Co Si Si Co Si Si Co Si Si Co Si Si Co Si Si Co Si Si Co Si Si Co Si Si Co Si Si Co Si Si Co Si P Mo P Mo P Mo P Mo P Mo P Mo P Mo P Mo P Mo P Mo P Mo P Mo P Mo P Mo P Mo P Mo", "substrate_atoms": 36, "positions_from_the_learned_potential_A": [[-3.76, 2.17, 7.52], [-3.76, -0.0, 8.14], [-1.88, 1.08, 8.91], [-3.76, 0.0, 10.44], [-1.88, 1.08, 11.21], [-3.76, 2.17, 11.98], [-1.88, 1.09, 13.49], [-3.8, 2.13, 14.29], [-3.76, -0.0, 15.1], [-3.84, 2.1, 16.56], [-3.76, -0.01, 17.59], [-1.87, 1.33, 17.96], [-0.01, 2.17, 7.52], [-0.0, -0.0, 8.14], [-3.76, -2.17, 8.91], [-0.0, 0.0, 10.44], [-3.76, -2.17, 11.21], [-0.0, 2.17, 11.98], [-3.75, 4.32, 13.49], [-5.58, -1.11, 14.28], [-0.0, 6.5, 15.09], [-5.55, -1.13, 16.56], [-0.01, 6.49, 17.54], [-3.55, 4.19, 17.96], [-1.88, -1.08, 7.52], [-1.88, 3.25, 8.14], [-0.0, 4.33, 8.91], [-1.88, 3.25, 10.44], [-0.01, 4.33, 11.21], [-1.88, -1.08, 11.98], [-0.01, 4.33, 13.49], [-1.88, -1.03, 14.29], [-1.88, 3.25, 14.8], [-1.89, -0.99, 16.56], [-1.89, 3.24, 16.97], [-0.23, 4.21, 17.96], [-3.76, -0.01, 30.88], [-4.7, -1.64, 29.31], [-3.77, -0.01, 27.72], [-4.7, -1.64, 26.13], [-3.76, -0.01, 24.54], [-4.72, -1.62, 22.97], [-3.76, -0.01, 21.3], [-4.81, -1.65, 19.86], [-3.76, 3.24, 30.88], [-4.7, 1.61, 29.31], [-3.77, 3.24, 27.72], [-4.7, 1.61, 26.13], [-3.77, 3.25, 24.55], [-4.68, 1.62, 22.97], [-3.75, 3.31, 21.36], [-4.66, 1.73, 19.85], [-0.95, 1.61, 30.88], [-1.89, -0.01, 29.31], [-0.95, 1.61, 27.72], [-1.89, -0.01, 26.13], [-0.96, 1.61, 24.55], [-1.89, -0.03, 22.97], [-1.01, 1.6, 21.36], [-1.82, -0.1, 19.85], [-0.95, 4.86, 30.88], [-1.89, 3.24, 29.31], [-0.95, 4.86, 27.72], [-1.89, 3.24, 26.13], [-0.94, 4.86, 24.55], [-1.89, 3.24, 22.99], [-0.9, 4.83, 21.36], [-1.89, 3.24, 19.85]], "relaxed_positions_A": [[-3.76, 2.17, 7.52], [-3.76, -0.0, 8.14], [-1.88, 1.08, 8.91], [-3.76, 0.0, 10.44], [-1.88, 1.08, 11.21], [-3.76, 2.17, 11.98], [-1.88, 1.1, 13.5], [-3.8, 2.14, 14.28], [-3.76, 0.0, 15.12], [-3.83, 2.13, 16.56], [-3.76, -0.0, 17.61], [-1.88, 1.33, 17.98], [-0.01, 2.17, 7.52], [-0.0, -0.0, 8.14], [-3.76, -2.17, 8.91], [-0.0, 0.0, 10.44], [-3.76, -2.17, 11.21], [-0.0, 2.17, 11.98], [-3.75, 4.33, 13.5], [-5.6, -1.1, 14.29], [-0.01, 6.5, 15.11], [-5.57, -1.12, 16.56], [-0.01, 6.5, 17.58], [-3.54, 4.21, 17.98], [-1.88, -1.08, 7.52], [-1.88, 3.25, 8.14], [-0.0, 4.33, 8.91], [-1.88, 3.25, 10.44], [-0.01, 4.33, 11.21], [-1.88, -1.08, 11.98], [-0.02, 4.33, 13.5], [-1.89, -1.03, 14.28], [-1.89, 3.26, 14.86], [-1.88, -1.01, 16.56], [-1.88, 3.25, 17.03], [-0.22, 4.21, 17.98], [-3.76, -0.01, 30.9], [-4.7, -1.64, 29.32], [-3.76, -0.01, 27.74], [-4.7, -1.63, 26.15], [-3.76, -0.01, 24.57], [-4.73, -1.62, 22.99], [-3.76, -0.01, 21.39], [-4.79, -1.56, 19.87], [-3.76, 3.24, 30.9], [-4.7, 1.61, 29.32], [-3.76, 3.24, 27.74], [-4.7, 1.62, 26.15], [-3.76, 3.26, 24.58], [-4.66, 1.64, 22.99], [-3.75, 3.33, 21.38], [-4.59, 1.66, 19.87], [-0.94, 1.61, 30.9], [-1.88, -0.01, 29.32], [-0.94, 1.62, 27.74], [-1.88, -0.01, 26.15], [-0.95, 1.61, 24.58], [-1.88, -0.04, 22.99], [-1.02, 1.58, 21.38], [-1.89, -0.12, 19.86], [-0.94, 4.86, 30.9], [-1.88, 3.24, 29.32], [-0.94, 4.87, 27.74], [-1.88, 3.24, 26.15], [-0.93, 4.86, 24.58], [-1.88, 3.24, 23.0], [-0.87, 4.82, 21.38], [-1.88, 3.24, 19.87]], "largest_force_eV_per_A": 0.077}, "run_times": ["structure search with the learned potential PET-MAD and D3 (68 atoms): 100 s on 16 vCPUs (AMD EPYC).", "r²SCAN+rVV10 relaxation of a slab in our DFT code, 3 runs (32 to 68 atoms): 32 to 245 s each on 16 vCPUs (AMD EPYC, Intel Xeon).", "r²SCAN+rVV10 single point of a slab in our DFT code, 3 runs (32 to 68 atoms): 15 to 180 s each on 16 vCPUs (AMD EPYC, Intel Xeon)."]}